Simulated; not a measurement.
{"material": "V3CAs", "space_group": "Cmcm (63)", "method": "Plane-wave PAW DFT in our DFT code, on a perfect, fully ordered crystal, which may really be disordered, or stable only at another pressure or temperature. The main method, r²SCAN, relaxed it at 0 K within its space group, and searched its primitive cell for a lower electronic or magnetic state. Its Fermi surface is in r²SCAN, PBEsol, LAK (the meta-GGA of Lebeda, Aschebrock and Kümmel), HSE06 and r²SCAN with spin–orbit coupling, all from that structure and any moments, with no further search. Spin–orbit coupling is left out unless it's named. The interpolated bands were cut into sheets at a row of energies, for a thermal mean at 295 K, and Chambers's formula was summed over the electrons' semiclassical orbits on them, without magnetic breakdown. Except in any section on phonons, the scattering isn't calculated. Every state is assumed to have either the same mean free path λ or the same relaxation time, whose size then cancels from the weak-field Hall coefficient. In r²SCAN, PBEsol, LAK and r²SCAN with spin–orbit coupling the sheets are the program's coarser ones, since the run with the usual ones failed. The Hall tensors for assumed scattering in r²SCAN, PBEsol, LAK and r²SCAN with spin–orbit coupling, at 295 K, and any bands' parts of them, come instead from further runs, in which our own code summed the weak-field limit of Chambers's formula over the sheets' triangles, with no orbits. Those sheets were cut at the usual accuracy, though in PBEsol, LAK and r²SCAN with spin–orbit coupling without the program's optional refinement.", "definitions": "The Hall tensor R is that of E = (R B) × J, and is negative for electrons. Its mean is a third of its trace. The Hall density is 1/|eR|, from that mean, and counts the carriers only for a single round pocket. ρλ is the resistivity times an equal path, and its mean is that of the mean conductivity. The Hall mobility is the size of the mean R over the mean resistivity, so in an anisotropic metal it mixes directions. It's left out where the anisotropy is extreme, or puts it above the mobility for every choice of axes. The ballistic conductance is per area of the named plane. x lies along a, y in the plane of a and b, and z at right angles to both.", "tests": "Our tests, as shares of a Hall tensor's largest component (or of 0.5e-10 m³/C, if that is more), for assumed scattering: in the main method, finer meshes and sheets moved about 4,000 metals' tensors at 0 K by a median 0.3%, about one in 100 by over 10%, and the worst by 56%. Our own sum over the triangles stands in for the orbits where the usual sheets failed, where ρλ differs over tenfold between directions, or where the tensors at 0 and 295 K lie very far apart. In PBEsol, VASP with BoltzTraP2 repeated 131 cells of up to 8 atoms within a median 2.5% for equal paths and 5% for equal times, though a tenth were over about 20% off, and the worst 73%. The finer settings moved the mean transverse magnetoresistance at 100 T nm by a median 0.3% of itself and up to 20%, where it's over 0.001%. HSE06's k-mesh is twice as coarse as the others', and neither it nor the phonons' meshes were tested.", "lab_check": "Our Hall coefficients missed their lab check, which was fixed beforehand for equal paths. In 15 nonmagnetic compounds at room temperature, two of them silicides and none an aluminide, the main method's differed from the measured ones by a median 59%, with one sign wrong, and 5 of 14 elements' signs were wrong too. For equal times the compounds' differed by 57%, with no sign wrong. With the phonons' own scattering they differed by 39%, with no sign wrong, in the 14 that gave a value. Most of the measurements are of films or were read off figures, and three doubtful ones were left out. Other studies of three of our worst misses, which we looked for only afterwards, differ from those used by up to tenfold and lie nearer to ours, so these figures may overstate our errors up to twofold.", "series": ["Crystals in Cmcm with 2 C, 2+4 V and 2 X in the primitive cell: Hall coefficients"], "doubts": ["Some of these results are doubtful; see the notes after them."], "with_the_phonons'_scattering": "Its phonons weren't calculated, so its stability is unchecked too.", "Hall_coefficient_at_295_K_for_assumed_scattering_1e-10_m3_C": {"r²SCAN": {"equal_mean_free_paths": {"field along a": -1.27, "field along b": -0.789, "field along c": -2.24, "mean": -1.43}, "equal_relaxation_times": {"field along a": -2.44, "field along b": -0.518, "field along c": -3.08, "mean": -2.01}}, "PBEsol": {"equal_mean_free_paths": {"field along a": -1.03, "field along b": -0.596, "field along c": -2.92, "mean": -1.52}, "equal_relaxation_times": {"field along a": -2.24, "field along b": -0.623, "field along c": -3.62, "mean": -2.16}}, "LAK": {"equal_mean_free_paths": {"field along a": -1.63, "field along b": -0.779, "field along c": -2.24, "mean": -1.55}, "equal_relaxation_times": {"field along a": -2.68, "field along b": -0.489, "field along c": -2.89, "mean": -2.02}}, "HSE06": {"equal_mean_free_paths": {"field along a": -2.17, "field along b": -0.847, "field along c": -2.27, "mean": -1.76}, "equal_relaxation_times": {"field along a": -2.93, "field along b": -0.453, "field along c": -2.33, "mean": -1.9}}, "r²SCAN with spin–orbit coupling": {"equal_mean_free_paths": {"field along a": -1.2, "field along b": -0.75, "field along c": -2.21, "mean": -1.38}, "equal_relaxation_times": {"field along a": -2.54, "field along b": -0.531, "field along c": -3.04, "mean": -2.04}}}, "its_mean_for_equal_paths": {"sign": "All 5 methods with a value have it negative, though they share that assumption.", "range_across_methods_1e-10_m3_C": 0.38, "as_percent_of_their_mean_size": 25.0}, "from_that_mean": {"r²SCAN": {"sign": "as of electrons", "Hall_density_1e22_per_cm3": 4.36, "Hall_density_per_atom": 0.522, "Hall_mobility_for_each_nm_of_path_cm2_V_s": 1.15}, "PBEsol": {"sign": "as of electrons", "Hall_density_1e22_per_cm3": 4.11, "Hall_density_per_atom": 0.492, "Hall_mobility_for_each_nm_of_path_cm2_V_s": 1.25}, "LAK": {"sign": "as of electrons", "Hall_density_1e22_per_cm3": 4.03, "Hall_density_per_atom": 0.482, "Hall_mobility_for_each_nm_of_path_cm2_V_s": 1.23}, "HSE06": {"sign": "as of electrons", "Hall_density_1e22_per_cm3": 3.54, "Hall_density_per_atom": 0.423, "Hall_mobility_for_each_nm_of_path_cm2_V_s": 1.35}, "r²SCAN with spin–orbit coupling": {"sign": "as of electrons", "Hall_density_1e22_per_cm3": 4.51, "Hall_density_per_atom": 0.54, "Hall_mobility_for_each_nm_of_path_cm2_V_s": 1.1}}, "by_band_in_r²SCAN_for_equal_paths": {"about": "The bands near the Fermi level, upwards in energy, but for those with next to no part. Two that a screw axis sticks together on a face of the zone count as one.", "bands": [{"percent_of_the_conductivity": 42.2, "part_of_the_mean_Hall_coefficient_1e-10_m3_C": 0.571}, {"percent_of_the_conductivity": 57.5, "part_of_the_mean_Hall_coefficient_1e-10_m3_C": -1.92}, {"percent_of_the_conductivity": 0.3, "part_of_the_mean_Hall_coefficient_1e-10_m3_C": -0.081}]}, "magnetoresistance": {"about": "The rise of the resistivity in a field, in % and to no finer than 0.001, for equal paths. It depends only on the field times the path. A mean is over fields and currents along x, y and z. These values have no lab check.", "transverse_mean": {"r²SCAN": {"100 T nm": 2.2, "1000 T nm": 40.0}, "PBEsol": {"100 T nm": 2.3, "1000 T nm": 41.0}, "LAK": {"100 T nm": 2.1, "1000 T nm": 39.0}, "HSE06": {"100 T nm": 1.8, "1000 T nm": 36.0}, "r²SCAN with spin–orbit coupling": {"100 T nm": 3.1, "1000 T nm": 58.0}}, "longitudinal_mean": {"r²SCAN": {"100 T nm": 1.0, "1000 T nm": 18.0}, "PBEsol": {"100 T nm": 1.0, "1000 T nm": 18.0}, "LAK": {"100 T nm": 0.98, "1000 T nm": 17.0}, "HSE06": {"100 T nm": 0.81, "1000 T nm": 14.0}, "r²SCAN with spin–orbit coupling": {"100 T nm": 0.96, "1000 T nm": 15.0}}, "in_r²SCAN_at_100_T_nm": {"field along x": {"current along x": 0.6, "current along y": 2.2, "current along z": 1.4}, "field along y": {"current along x": 1.4, "current along y": 1.6, "current along z": 2.6}, "field along z": {"current along x": 1.5, "current along y": 4.0, "current along z": 0.84}}}, "Fermi_surface": {"r²SCAN": {"rho_lambda_1e-16_ohm_m2": {"along a": 10.9, "along b": 17.3, "along c": 11.0, "mean": 12.5}, "mean_speed_1e5_m_s": 3.08, "ballistic_conductance_1e15_S_m2": {"(001)": 0.612, "(100)": 0.631, "(010)": 0.463, "(110)": 0.619, "(101)": 0.659, "(011)": 0.6, "(111)": 0.646}}, "PBEsol": {"rho_lambda_1e-16_ohm_m2": {"along a": 10.6, "along b": 16.8, "along c": 10.7, "mean": 12.1}, "mean_speed_1e5_m_s": 2.84, "ballistic_conductance_1e15_S_m2": {"(001)": 0.629, "(100)": 0.65, "(010)": 0.475, "(110)": 0.637, "(101)": 0.677, "(011)": 0.615, "(111)": 0.664}}, "LAK": {"rho_lambda_1e-16_ohm_m2": {"along a": 11.0, "along b": 17.7, "along c": 11.0, "mean": 12.6}, "mean_speed_1e5_m_s": 3.2, "ballistic_conductance_1e15_S_m2": {"(001)": 0.61, "(100)": 0.624, "(010)": 0.458, "(110)": 0.612, "(101)": 0.653, "(011)": 0.595, "(111)": 0.64}}, "HSE06": {"rho_lambda_1e-16_ohm_m2": {"along a": 11.8, "along b": 17.6, "along c": 11.3, "mean": 13.0}, "mean_speed_1e5_m_s": 4.04, "ballistic_conductance_1e15_S_m2": {"(001)": 0.592, "(100)": 0.594, "(010)": 0.452, "(110)": 0.582, "(101)": 0.621, "(011)": 0.581, "(111)": 0.609}}, "r²SCAN with spin–orbit coupling": {"rho_lambda_1e-16_ohm_m2": {"along a": 10.9, "along b": 17.5, "along c": 11.3, "mean": 12.6}, "mean_speed_1e5_m_s": 3.06, "ballistic_conductance_1e15_S_m2": {"(001)": 0.597, "(100)": 0.63, "(010)": 0.458, "(110)": 0.617, "(101)": 0.655, "(011)": 0.588, "(111)": 0.642}}}, "at_0_K": {"Hall_coefficient_1e-10_m3_C": {"r²SCAN": {"equal_mean_free_paths": {"field along a": -1.62, "field along b": -0.886, "field along c": -2.49, "mean": -1.67}, "equal_relaxation_times": {"field along a": -2.47, "field along b": -0.522, "field along c": -3.26, "mean": -2.08}}}, "largest_change_of_a_component_with_finer_meshes_and_sheets_in_r²SCAN": {"equal_mean_free_paths": {"1e-10_m3_C": 0.011, "percent_of_the_largest_component": 0.5}, "equal_relaxation_times": {"1e-10_m3_C": 0.01, "percent_of_the_largest_component": 0.3}}}, "copper_calculated_likewise": {"Hall_coefficient_at_295_K_1e-10_m3_C": {"with_the_phonons'_scattering": {"r²SCAN": -0.399, "PBEsol": -0.389, "RPBE": -0.477}, "equal_mean_free_paths": {"r²SCAN": -0.357, "PBEsol": -0.358, "LAK": -0.35, "HSE06": -0.375}, "equal_relaxation_times": {"r²SCAN": -0.452, "PBEsol": -0.453, "LAK": -0.444, "HSE06": -0.472}}, "transverse_magnetoresistance_at_100_T_nm_percent": {"r²SCAN": 0.027, "PBEsol": 0.027, "LAK": 0.027, "HSE06": 0.028}}, "structure_in_r²SCAN": {"conventional_cell": {"lengths_A": [3.1293, 10.0228, 7.6358], "angles_deg": [90.0, 90.0, 90.0]}, "primitive_vectors_A": [[1.5647, -5.0114, 0.0], [1.5647, 5.0114, 0.0], [0.0, 0.0, 7.6358]], "fractional_sites": [["V", 0.9548, 0.0452, 0.25], ["V", 0.0452, 0.9548, 0.75], ["V", 0.6269, 0.3731, 0.0519], ["V", 0.3731, 0.6269, 0.5519], ["V", 0.6269, 0.3731, 0.4481], ["V", 0.3731, 0.6269, 0.9481], ["C", 0.0, 0.0, 0.0], ["C", 0.0, 0.0, 0.5], ["As", 0.2581, 0.7419, 0.25], ["As", 0.7419, 0.2581, 0.75]]}, "notes_on_the_results": {"doubts": ["In HSE06 the program warned of a possible lower state, with a gap or unpaired spins, though true metals can get that warning too. None was searched for."]}, "run_times": ["r²SCAN relaxation of the crystal, with a search for lower electronic states, in our DFT code (10 atoms): 431 s on 32 vCPUs (Intel Xeon).", "r²SCAN Fermi sheets at 295 K, with their orbits in a magnetic field, in our DFT code, in which at least one calculation stopped for want of memory: 210 s on 16 vCPUs (Intel Xeon).", "r²SCAN Fermi sheets at 295 K, with their orbits in a magnetic field, in our DFT code (10 atoms): 156 s on 16 vCPUs (Intel Xeon).", "r²SCAN Fermi sheets at 0 K, with their orbits in a magnetic field, in our DFT code, 2 runs (10 atoms): 43 to 118 s each on 16 vCPUs (Intel Xeon).", "PBEsol Fermi sheets at 295 K, with their orbits in a magnetic field, in our DFT code, in which at least one calculation stopped for want of memory: 150 s on 16 vCPUs (AMD EPYC).", "PBEsol Fermi sheets at 295 K, with their orbits in a magnetic field, in our DFT code (10 atoms): 95 s on 16 vCPUs (AMD EPYC 9755).", "LAK Fermi sheets at 295 K, with their orbits in a magnetic field, in our DFT code, in which at least one calculation stopped for want of memory: 126 s on 16 vCPUs (Intel Xeon).", "LAK Fermi sheets at 295 K, with their orbits in a magnetic field, in our DFT code (10 atoms): 79 s on 16 vCPUs (AMD EPYC 9755).", "HSE06 Fermi sheets at 295 K, with their orbits in a magnetic field, in our DFT code (10 atoms): 250 s on 16 vCPUs (AMD EPYC).", "r²SCAN with spin–orbit coupling Fermi sheets at 295 K, with their orbits in a magnetic field, in our DFT code, in which at least one calculation stopped for want of memory: 228 s on 16 vCPUs (AMD EPYC).", "r²SCAN with spin–orbit coupling Fermi sheets at 295 K, with their orbits in a magnetic field, in our DFT code (10 atoms): 172 s on 16 vCPUs (Intel Xeon).", "r²SCAN Fermi sheets at 295 K, for the sum over their triangles, in our DFT code, 2 runs (10 atoms): 28 to 328 s each on 16 vCPUs (AMD EPYC).", "PBEsol Fermi sheets at 295 K, for the sum over their triangles, in our DFT code (10 atoms): 33 s on 16 vCPUs (AMD EPYC).", "LAK Fermi sheets at 295 K, for the sum over their triangles, in our DFT code (10 atoms): 36 s on 16 vCPUs (AMD EPYC).", "r²SCAN with spin–orbit coupling Fermi sheets at 295 K, for the sum over their triangles, in our DFT code (10 atoms): 308 s on 16 vCPUs (Intel Xeon)."]}